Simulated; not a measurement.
{"series": "A free film of HfO2 with faces that come from the fluorite cube's {110}, 8 layers of cations thick, at -3% biaxial strain, bare", "what_changes": "the phase and its face", "about": "These values are gathered from the members' own records, and the series may have further members that aren't given here. A pair of members is compared in the methods that have both. The methods disagree on it if two put it in opposite orders, each by more than any stated margin, and it's otherwise too close to tell if one is within that margin. Signs are counted likewise. A percentage is null where the mean size is within the margin. Agreement between methods doesn't show that they're right.", "quantities": [{"quantity": "the mean surface energy of its two faces, in J/m²", "methods_and_checks": ["Single points, in VASP unless another code is named, on r²SCAN+rVV10 structures that the learned potential PET-MAD searched, at 0 K with static nuclei. One-shot HSE06 is HSE06's energy and levels on r²SCAN+rVV10's orbitals, without self-consistency. r²SCAN+rVV10's bare surface energies, as means over Wulff shapes, against 17 measured on oxides, nearly all by calorimetry on powders: 28% off on average (our mark is 25%), and 7 are too large in size; the changes between them are 79% off (mark 50%), and 37 of 49 go the right way. This missed our marks. The measurements disagree too: monoclinic ZrO2 has 3.45 J/m² by its heat of solution (Radha et al., 2009), and 1.93 by that of adsorbing water (Drazin and Castro, 2015). r²SCAN+rVV10's shifts of the outer atoms, against 18 from diffraction on TiO2, Al2O3, MgO and ZnO: 64% off on average (our mark is 40%), and 12 are too large in size; 16 of 18 have the right sign. This missed our marks. A search with twice the effort, from another seed, found a lower form, by over 0.02 J/m², in 0 of 40 bare films that keep their phase. The largest gain was 0.00 J/m², or 0% of their mean surface energy. The records give the forms so found, but a film with no such start may have missed as much."], "members": [{"member": "monoclinic (P2₁/c), (-101)", "r²SCAN+rVV10": 1.793, "r²SCAN": 1.541, "PBEsol": 1.445, "LDA": 1.706, "one-shot HSE06": 1.391, "HSE06": 1.388}, {"member": "monoclinic (P2₁/c), (011)", "r²SCAN+rVV10": 1.985, "r²SCAN": 1.728, "PBEsol": 1.618, "LDA": 1.894, "one-shot HSE06": 1.594, "HSE06": 1.59}, {"member": "monoclinic (P2₁/c), (110)", "r²SCAN+rVV10": 2.085, "r²SCAN": 1.826, "PBEsol": 1.681, "LDA": 1.875, "one-shot HSE06": 1.662, "HSE06": 1.655}, {"member": "polar orthorhombic (Pca2₁), (011)", "note": "A film that we count as having left this phase is 0.83 J/m² lower in r²SCAN+rVV10. Its faces have over 11 μC/cm² of uncancelled charge. Any faces with which it leaves its phase are passed over, so its faces needn't be those that it has at other thicknesses."}, {"member": "polar orthorhombic (Pca2₁), (101)", "note": "A film that we count as having left this phase is 0.24 J/m² lower in r²SCAN+rVV10. Its faces have over 11 μC/cm² of uncancelled charge. Any faces with which it leaves its phase are passed over, so its faces needn't be those that it has at other thicknesses."}, {"member": "polar orthorhombic (Pca2₁), (110)", "note": "A film that we count as having left this phase is 0.05 J/m² lower in r²SCAN+rVV10. It lies on another cut of the crystal than the one that breaks the fewest bonds, on which it ended higher or left its phase. Like films may lie on either cut, and a difference between them can be mainly due to that.", "r²SCAN+rVV10": 2.138, "r²SCAN": 1.856, "PBEsol": 1.745, "LDA": 2.031, "one-shot HSE06": 1.71, "HSE06": 1.703}, {"member": "tetragonal (P4₂/nmc), (100)", "note": "It has left its phase, as it was cut."}, {"member": "tetragonal (P4₂/nmc), (112)", "note": "A film that we count as having left this phase is 0.12 J/m² lower in r²SCAN+rVV10. Any faces with which it leaves its phase are passed over, so its faces needn't be those that it has at other thicknesses.", "r²SCAN+rVV10": 1.954, "r²SCAN": 1.68, "PBEsol": 1.569, "LDA": 1.846, "one-shot HSE06": 1.547, "HSE06": 1.545}], "agreement": {"margin": 0.02, "all methods": {"on_each_member's_sign": {"agree": 5, "disagree": 0}, "on_each_pair's_order": {"agree": 9, "disagree": 0, "too_close_to_tell": 1}}, "r²SCAN against r²SCAN+rVV10": {"on_each_member's_sign": {"agree": 5, "disagree": 0}, "on_each_pair's_order": {"agree": 10, "disagree": 0}, "mean_difference": -0.265, "mean_absolute_difference_as_percent_of_the_mean_size": 13.3, "mean_absolute_difference_in_changes_between_members_as_percent_of_their_mean_size": 9.4}, "PBEsol against r²SCAN+rVV10": {"on_each_member's_sign": {"agree": 5, "disagree": 0}, "on_each_pair's_order": {"agree": 10, "disagree": 0}, "mean_difference": -0.379, "mean_absolute_difference_as_percent_of_the_mean_size": 19.1, "mean_absolute_difference_in_changes_between_members_as_percent_of_their_mean_size": 16.8}, "LDA against r²SCAN+rVV10": {"on_each_member's_sign": {"agree": 5, "disagree": 0}, "on_each_pair's_order": {"agree": 9, "disagree": 0, "too_close_to_tell": 1}, "mean_difference": -0.121, "mean_absolute_difference_as_percent_of_the_mean_size": 6.1, "mean_absolute_difference_in_changes_between_members_as_percent_of_their_mean_size": 32.0}, "one-shot HSE06 against r²SCAN+rVV10": {"on_each_member's_sign": {"agree": 5, "disagree": 0}, "on_each_pair's_order": {"agree": 10, "disagree": 0}, "mean_difference": -0.41, "mean_absolute_difference_as_percent_of_the_mean_size": 20.6, "mean_absolute_difference_in_changes_between_members_as_percent_of_their_mean_size": 11.6}, "HSE06 against r²SCAN+rVV10": {"on_each_member's_sign": {"agree": 5, "disagree": 0}, "on_each_pair's_order": {"agree": 10, "disagree": 0}, "mean_difference": -0.415, "mean_absolute_difference_as_percent_of_the_mean_size": 20.8, "mean_absolute_difference_in_changes_between_members_as_percent_of_their_mean_size": 12.8}}}, {"quantity": "the film's energy over the compound's usual crystal, in meV per cation", "methods_and_checks": ["Single points, in VASP unless another code is named, on r²SCAN+rVV10 structures that the learned potential PET-MAD searched, at 0 K with static nuclei. One-shot HSE06 is HSE06's energy and levels on r²SCAN+rVV10's orbitals, without self-consistency. r²SCAN+rVV10's bare surface energies, as means over Wulff shapes, against 17 measured on oxides, nearly all by calorimetry on powders: 28% off on average (our mark is 25%), and 7 are too large in size; the changes between them are 79% off (mark 50%), and 37 of 49 go the right way. This missed our marks. The measurements disagree too: monoclinic ZrO2 has 3.45 J/m² by its heat of solution (Radha et al., 2009), and 1.93 by that of adsorbing water (Drazin and Castro, 2015). r²SCAN+rVV10's shifts of the outer atoms, against 18 from diffraction on TiO2, Al2O3, MgO and ZnO: 64% off on average (our mark is 40%), and 12 are too large in size; 16 of 18 have the right sign. This missed our marks. A search with twice the effort, from another seed, found a lower form, by over 0.02 J/m², in 0 of 40 bare films that keep their phase. The largest gain was 0.00 J/m², or 0% of their mean surface energy. The records give the forms so found, but a film with no such start may have missed as much."], "members": [{"member": "monoclinic (P2₁/c), (-101)", "r²SCAN+rVV10": 528.4, "r²SCAN": 468.6, "PBEsol": 431.2, "LDA": 469.1, "one-shot HSE06": 422.1, "HSE06": 420.3}, {"member": "monoclinic (P2₁/c), (011)", "r²SCAN+rVV10": 612.9, "r²SCAN": 558.1, "PBEsol": 513.2, "LDA": 554.3, "one-shot HSE06": 519.4, "HSE06": 518.7}, {"member": "monoclinic (P2₁/c), (110)", "r²SCAN+rVV10": 652.0, "r²SCAN": 597.4, "PBEsol": 542.3, "LDA": 559.6, "one-shot HSE06": 549.1, "HSE06": 547.6}, {"member": "polar orthorhombic (Pca2₁), (011)", "note": "A film that we count as having left this phase is 0.83 J/m² lower in r²SCAN+rVV10. Its faces have over 11 μC/cm² of uncancelled charge. Any faces with which it leaves its phase are passed over, so its faces needn't be those that it has at other thicknesses.", "r²SCAN+rVV10": 807.4, "r²SCAN": 757.2, "PBEsol": 706.7, "LDA": 743.4, "one-shot HSE06": 714.9, "HSE06": 712.7}, {"member": "polar orthorhombic (Pca2₁), (101)", "note": "A film that we count as having left this phase is 0.24 J/m² lower in r²SCAN+rVV10. Its faces have over 11 μC/cm² of uncancelled charge. Any faces with which it leaves its phase are passed over, so its faces needn't be those that it has at other thicknesses.", "r²SCAN+rVV10": 776.7, "r²SCAN": 726.7, "PBEsol": 677.3, "LDA": 708.9, "one-shot HSE06": 685.9, "HSE06": 683.9}, {"member": "polar orthorhombic (Pca2₁), (110)", "note": "A film that we count as having left this phase is 0.05 J/m² lower in r²SCAN+rVV10. It lies on another cut of the crystal than the one that breaks the fewest bonds, on which it ended higher or left its phase. Like films may lie on either cut, and a difference between them can be mainly due to that.", "r²SCAN+rVV10": 709.1, "r²SCAN": 665.5, "PBEsol": 615.4, "LDA": 637.9, "one-shot HSE06": 629.2, "HSE06": 627.5}, {"member": "tetragonal (P4₂/nmc), (100)", "note": "It has left its phase, as it was cut.", "r²SCAN+rVV10": 606.5, "r²SCAN": 538.0, "PBEsol": 512.1, "LDA": 581.4, "one-shot HSE06": 495.1, "HSE06": 493.2}, {"member": "tetragonal (P4₂/nmc), (112)", "note": "A film that we count as having left this phase is 0.12 J/m² lower in r²SCAN+rVV10. Any faces with which it leaves its phase are passed over, so its faces needn't be those that it has at other thicknesses.", "r²SCAN+rVV10": 715.0, "r²SCAN": 667.7, "PBEsol": 615.2, "LDA": 643.1, "one-shot HSE06": 632.0, "HSE06": 630.1}], "agreement": {"margin": 3.0, "all methods": {"on_each_member's_sign": {"agree": 8, "disagree": 0}, "on_each_pair's_order": {"agree": 25, "disagree": 2, "too_close_to_tell": 1}}, "r²SCAN against r²SCAN+rVV10": {"on_each_member's_sign": {"agree": 8, "disagree": 0}, "on_each_pair's_order": {"agree": 27, "disagree": 0, "too_close_to_tell": 1}, "mean_difference": -53.6, "mean_absolute_difference_as_percent_of_the_mean_size": 7.9, "mean_absolute_difference_in_changes_between_members_as_percent_of_their_mean_size": 8.1}, "PBEsol against r²SCAN+rVV10": {"on_each_member's_sign": {"agree": 8, "disagree": 0}, "on_each_pair's_order": {"agree": 26, "disagree": 0, "too_close_to_tell": 2}, "mean_difference": -99.3, "mean_absolute_difference_as_percent_of_the_mean_size": 14.7, "mean_absolute_difference_in_changes_between_members_as_percent_of_their_mean_size": 4.8}, "LDA against r²SCAN+rVV10": {"on_each_member's_sign": {"agree": 8, "disagree": 0}, "on_each_pair's_order": {"agree": 26, "disagree": 2}, "mean_difference": -63.8, "mean_absolute_difference_as_percent_of_the_mean_size": 9.4, "mean_absolute_difference_in_changes_between_members_as_percent_of_their_mean_size": 18.2}, "one-shot HSE06 against r²SCAN+rVV10": {"on_each_member's_sign": {"agree": 8, "disagree": 0}, "on_each_pair's_order": {"agree": 27, "disagree": 0, "too_close_to_tell": 1}, "mean_difference": -95.0, "mean_absolute_difference_as_percent_of_the_mean_size": 14.1, "mean_absolute_difference_in_changes_between_members_as_percent_of_their_mean_size": 11.8}, "HSE06 against r²SCAN+rVV10": {"on_each_member's_sign": {"agree": 8, "disagree": 0}, "on_each_pair's_order": {"agree": 27, "disagree": 0, "too_close_to_tell": 1}, "mean_difference": -96.7, "mean_absolute_difference_as_percent_of_the_mean_size": 14.3, "mean_absolute_difference_in_changes_between_members_as_percent_of_their_mean_size": 11.8}}}, {"quantity": "the film's gap, in eV", "methods_and_checks": ["Single points, in VASP unless another code is named, on r²SCAN+rVV10 structures that the learned potential PET-MAD searched, at 0 K with static nuclei. One-shot HSE06 is HSE06's energy and levels on r²SCAN+rVV10's orbitals, without self-consistency. The crystals' ionisation energies in HSE06, one-shot or self-consistent, against 9 from photoemission on oxides and GaN: 7% off on average (our mark is 10%), and 3 are too large in size; the changes between them are 71% off (mark 50%), and 24 of 27 go the right way. This missed our marks. A search with twice the effort, from another seed, found a lower form, by over 0.02 J/m², in 0 of 40 bare films that keep their phase. The largest gain was 0.00 J/m², or 0% of their mean surface energy. The records give the forms so found, but a film with no such start may have missed as much. One-shot gaps are wider than self-consistent ones by 10% in TiO2, 32% in CeO2, and within 5% of them in our other compounds that had both."], "members": [{"member": "monoclinic (P2₁/c), (-101)", "r²SCAN+rVV10": 4.42, "one-shot HSE06": 5.6, "HSE06": 5.47}, {"member": "monoclinic (P2₁/c), (011)", "r²SCAN+rVV10": 4.64, "one-shot HSE06": 5.87, "HSE06": 5.77}, {"member": "monoclinic (P2₁/c), (110)", "r²SCAN+rVV10": 4.21, "one-shot HSE06": 5.23, "HSE06": 5.1}, {"member": "polar orthorhombic (Pca2₁), (011)", "note": "A film that we count as having left this phase is 0.83 J/m² lower in r²SCAN+rVV10. Its faces have over 11 μC/cm² of uncancelled charge. Any faces with which it leaves its phase are passed over, so its faces needn't be those that it has at other thicknesses.", "r²SCAN+rVV10": 1.89, "one-shot HSE06": 3.11, "HSE06": 2.86}, {"member": "polar orthorhombic (Pca2₁), (101)", "note": "A film that we count as having left this phase is 0.24 J/m² lower in r²SCAN+rVV10. Its faces have over 11 μC/cm² of uncancelled charge. Any faces with which it leaves its phase are passed over, so its faces needn't be those that it has at other thicknesses.", "r²SCAN+rVV10": 2.08, "one-shot HSE06": 3.14, "HSE06": 2.91}, {"member": "polar orthorhombic (Pca2₁), (110)", "note": "A film that we count as having left this phase is 0.05 J/m² lower in r²SCAN+rVV10. It lies on another cut of the crystal than the one that breaks the fewest bonds, on which it ended higher or left its phase. Like films may lie on either cut, and a difference between them can be mainly due to that.", "r²SCAN+rVV10": 3.86, "one-shot HSE06": 4.89, "HSE06": 4.77}, {"member": "tetragonal (P4₂/nmc), (100)", "note": "It has left its phase, as it was cut.", "r²SCAN+rVV10": 3.87, "one-shot HSE06": 4.95, "HSE06": 4.83}, {"member": "tetragonal (P4₂/nmc), (112)", "note": "A film that we count as having left this phase is 0.12 J/m² lower in r²SCAN+rVV10. Any faces with which it leaves its phase are passed over, so its faces needn't be those that it has at other thicknesses.", "r²SCAN+rVV10": 3.62, "one-shot HSE06": 4.9, "HSE06": 4.8}], "agreement": {"margin": 0.05, "all methods": {"on_each_member's_sign": {"agree": 8, "disagree": 0}, "on_each_pair's_order": {"agree": 24, "disagree": 0, "too_close_to_tell": 4}}, "one-shot HSE06 against r²SCAN+rVV10": {"on_each_member's_sign": {"agree": 8, "disagree": 0}, "on_each_pair's_order": {"agree": 24, "disagree": 0, "too_close_to_tell": 4}, "mean_difference": 1.14, "mean_absolute_difference_as_percent_of_the_mean_size": 31.8, "mean_absolute_difference_in_changes_between_members_as_percent_of_their_mean_size": 10.4}, "HSE06 against r²SCAN+rVV10": {"on_each_member's_sign": {"agree": 8, "disagree": 0}, "on_each_pair's_order": {"agree": 24, "disagree": 0, "too_close_to_tell": 4}, "mean_difference": 0.99, "mean_absolute_difference_as_percent_of_the_mean_size": 27.7, "mean_absolute_difference_in_changes_between_members_as_percent_of_their_mean_size": 12.5}}}, {"quantity": "the crystal's ionisation energy through the film's faces, as their mean, in eV", "methods_and_checks": ["Single points, in VASP unless another code is named, on r²SCAN+rVV10 structures that the learned potential PET-MAD searched, at 0 K with static nuclei. One-shot HSE06 is HSE06's energy and levels on r²SCAN+rVV10's orbitals, without self-consistency. The crystals' ionisation energies in HSE06, one-shot or self-consistent, against 9 from photoemission on oxides and GaN: 7% off on average (our mark is 10%), and 3 are too large in size; the changes between them are 71% off (mark 50%), and 24 of 27 go the right way. This missed our marks. A search with twice the effort, from another seed, found a lower form, by over 0.02 J/m², in 0 of 40 bare films that keep their phase. The largest gain was 0.00 J/m², or 0% of their mean surface energy. The records give the forms so found, but a film with no such start may have missed as much. One-shot gaps are wider than self-consistent ones by 10% in TiO2, 32% in CeO2, and within 5% of them in our other compounds that had both."], "members": [{"member": "monoclinic (P2₁/c), (-101)", "r²SCAN+rVV10": 6.91, "one-shot HSE06": 7.65, "HSE06": 7.61}, {"member": "monoclinic (P2₁/c), (011)", "r²SCAN+rVV10": 7.65, "one-shot HSE06": 8.38, "HSE06": 8.38}, {"member": "monoclinic (P2₁/c), (110)", "r²SCAN+rVV10": 6.45, "one-shot HSE06": 7.19, "HSE06": 7.13}, {"member": "polar orthorhombic (Pca2₁), (011)", "note": "A film that we count as having left this phase is 0.83 J/m² lower in r²SCAN+rVV10. Its faces have over 11 μC/cm² of uncancelled charge. Any faces with which it leaves its phase are passed over, so its faces needn't be those that it has at other thicknesses."}, {"member": "polar orthorhombic (Pca2₁), (101)", "note": "A film that we count as having left this phase is 0.24 J/m² lower in r²SCAN+rVV10. Its faces have over 11 μC/cm² of uncancelled charge. Any faces with which it leaves its phase are passed over, so its faces needn't be those that it has at other thicknesses."}, {"member": "polar orthorhombic (Pca2₁), (110)", "note": "A film that we count as having left this phase is 0.05 J/m² lower in r²SCAN+rVV10. It lies on another cut of the crystal than the one that breaks the fewest bonds, on which it ended higher or left its phase. Like films may lie on either cut, and a difference between them can be mainly due to that.", "r²SCAN+rVV10": 6.54, "one-shot HSE06": 7.29, "HSE06": 7.23}, {"member": "tetragonal (P4₂/nmc), (100)", "note": "It has left its phase, as it was cut."}, {"member": "tetragonal (P4₂/nmc), (112)", "note": "A film that we count as having left this phase is 0.12 J/m² lower in r²SCAN+rVV10. Any faces with which it leaves its phase are passed over, so its faces needn't be those that it has at other thicknesses.", "r²SCAN+rVV10": 7.34, "one-shot HSE06": 8.07, "HSE06": 8.05}], "agreement": {"margin": 0.05, "all methods": {"on_each_member's_sign": {"agree": 5, "disagree": 0}, "on_each_pair's_order": {"agree": 10, "disagree": 0}}, "one-shot HSE06 against r²SCAN+rVV10": {"on_each_member's_sign": {"agree": 5, "disagree": 0}, "on_each_pair's_order": {"agree": 10, "disagree": 0}, "mean_difference": 0.738, "mean_absolute_difference_as_percent_of_the_mean_size": 10.6, "mean_absolute_difference_in_changes_between_members_as_percent_of_their_mean_size": 1.6}, "HSE06 against r²SCAN+rVV10": {"on_each_member's_sign": {"agree": 5, "disagree": 0}, "on_each_pair's_order": {"agree": 10, "disagree": 0}, "mean_difference": 0.702, "mean_absolute_difference_as_percent_of_the_mean_size": 10.1, "mean_absolute_difference_in_changes_between_members_as_percent_of_their_mean_size": 3.8}}}, {"quantity": "the mean surface stress, in N/m", "methods_and_checks": ["Single points, in VASP unless another code is named, on r²SCAN+rVV10 structures that the learned potential PET-MAD searched, at 0 K with static nuclei. One-shot HSE06 is HSE06's energy and levels on r²SCAN+rVV10's orbitals, without self-consistency. It hasn't been checked against measurements. A search with twice the effort, from another seed, found a lower form, by over 0.02 J/m², in 0 of 40 bare films that keep their phase. The largest gain was 0.00 J/m², or 0% of their mean surface energy. The records give the forms so found, but a film with no such start may have missed as much."], "members": [{"member": "monoclinic (P2₁/c), (-101)", "r²SCAN+rVV10": 3.82}, {"member": "monoclinic (P2₁/c), (011)", "r²SCAN+rVV10": 3.77}, {"member": "monoclinic (P2₁/c), (110)", "r²SCAN+rVV10": -1.62}, {"member": "polar orthorhombic (Pca2₁), (011)", "note": "A film that we count as having left this phase is 0.83 J/m² lower in r²SCAN+rVV10. Its faces have over 11 μC/cm² of uncancelled charge. Any faces with which it leaves its phase are passed over, so its faces needn't be those that it has at other thicknesses."}, {"member": "polar orthorhombic (Pca2₁), (101)", "note": "A film that we count as having left this phase is 0.24 J/m² lower in r²SCAN+rVV10. Its faces have over 11 μC/cm² of uncancelled charge. Any faces with which it leaves its phase are passed over, so its faces needn't be those that it has at other thicknesses."}, {"member": "polar orthorhombic (Pca2₁), (110)", "note": "A film that we count as having left this phase is 0.05 J/m² lower in r²SCAN+rVV10. It lies on another cut of the crystal than the one that breaks the fewest bonds, on which it ended higher or left its phase. Like films may lie on either cut, and a difference between them can be mainly due to that.", "r²SCAN+rVV10": 4.67}, {"member": "tetragonal (P4₂/nmc), (100)", "note": "It has left its phase, as it was cut."}, {"member": "tetragonal (P4₂/nmc), (112)", "note": "A film that we count as having left this phase is 0.12 J/m² lower in r²SCAN+rVV10. Any faces with which it leaves its phase are passed over, so its faces needn't be those that it has at other thicknesses.", "r²SCAN+rVV10": 4.5}]}, {"quantity": "the vacuum's level beside the polarisation's negative face, over that beside its positive one, in eV", "methods_and_checks": ["Single points, in VASP unless another code is named, on r²SCAN+rVV10 structures that the learned potential PET-MAD searched, at 0 K with static nuclei. One-shot HSE06 is HSE06's energy and levels on r²SCAN+rVV10's orbitals, without self-consistency. It hasn't been checked against measurements. A search with twice the effort, from another seed, found a lower form, by over 0.02 J/m², in 0 of 40 bare films that keep their phase. The largest gain was 0.00 J/m², or 0% of their mean surface energy. The records give the forms so found, but a film with no such start may have missed as much."], "members": [{"member": "polar orthorhombic (Pca2₁), (011)", "note": "A film that we count as having left this phase is 0.83 J/m² lower in r²SCAN+rVV10. Its faces have over 11 μC/cm² of uncancelled charge. Any faces with which it leaves its phase are passed over, so its faces needn't be those that it has at other thicknesses.", "r²SCAN+rVV10": 1.51, "r²SCAN": 1.51, "PBEsol": 1.26, "LDA": 1.25}, {"member": "polar orthorhombic (Pca2₁), (101)", "note": "A film that we count as having left this phase is 0.24 J/m² lower in r²SCAN+rVV10. Its faces have over 11 μC/cm² of uncancelled charge. Any faces with which it leaves its phase are passed over, so its faces needn't be those that it has at other thicknesses.", "r²SCAN+rVV10": 2.49, "r²SCAN": 2.49, "PBEsol": 2.26, "LDA": 2.25}], "agreement": {"margin": 0.05, "all methods": {"on_each_member's_sign": {"agree": 2, "disagree": 0}, "on_each_pair's_order": {"agree": 1, "disagree": 0}}, "r²SCAN against r²SCAN+rVV10": {"on_each_member's_sign": {"agree": 2, "disagree": 0}, "on_each_pair's_order": {"agree": 1, "disagree": 0}, "mean_difference": 0.0, "mean_absolute_difference_as_percent_of_the_mean_size": 0.0, "mean_absolute_difference_in_changes_between_members_as_percent_of_their_mean_size": 0.0}, "PBEsol against r²SCAN+rVV10": {"on_each_member's_sign": {"agree": 2, "disagree": 0}, "on_each_pair's_order": {"agree": 1, "disagree": 0}, "mean_difference": -0.24, "mean_absolute_difference_as_percent_of_the_mean_size": 12.0, "mean_absolute_difference_in_changes_between_members_as_percent_of_their_mean_size": 2.0}, "LDA against r²SCAN+rVV10": {"on_each_member's_sign": {"agree": 2, "disagree": 0}, "on_each_pair's_order": {"agree": 1, "disagree": 0}, "mean_difference": -0.25, "mean_absolute_difference_as_percent_of_the_mean_size": 12.5, "mean_absolute_difference_in_changes_between_members_as_percent_of_their_mean_size": 2.0}}}, {"quantity": "the polar shift in the film's middle, as a percentage of the crystal's", "methods_and_checks": ["Single points, in VASP unless another code is named, on r²SCAN+rVV10 structures that the learned potential PET-MAD searched, at 0 K with static nuclei. One-shot HSE06 is HSE06's energy and levels on r²SCAN+rVV10's orbitals, without self-consistency. It hasn't been checked against measurements. A search with twice the effort, from another seed, found a lower form, by over 0.02 J/m², in 0 of 40 bare films that keep their phase. The largest gain was 0.00 J/m², or 0% of their mean surface energy. The records give the forms so found, but a film with no such start may have missed as much."], "members": [{"member": "polar orthorhombic (Pca2₁), (011)", "note": "A film that we count as having left this phase is 0.83 J/m² lower in r²SCAN+rVV10. Its faces have over 11 μC/cm² of uncancelled charge. Any faces with which it leaves its phase are passed over, so its faces needn't be those that it has at other thicknesses.", "r²SCAN+rVV10": 68.0}, {"member": "polar orthorhombic (Pca2₁), (101)", "note": "A film that we count as having left this phase is 0.24 J/m² lower in r²SCAN+rVV10. Its faces have over 11 μC/cm² of uncancelled charge. Any faces with which it leaves its phase are passed over, so its faces needn't be those that it has at other thicknesses.", "r²SCAN+rVV10": 52.0}, {"member": "polar orthorhombic (Pca2₁), (110)", "note": "A film that we count as having left this phase is 0.05 J/m² lower in r²SCAN+rVV10. It lies on another cut of the crystal than the one that breaks the fewest bonds, on which it ended higher or left its phase. Like films may lie on either cut, and a difference between them can be mainly due to that.", "r²SCAN+rVV10": 101.0}]}]}